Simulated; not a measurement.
{"formula": "TiO2", "space_group": "P4_2/mnm", "property": "a dopant's or impurity's charge states, levels and formation energy", "of": {"defect": "K on Ti's site"}, "series": ["Guests on Ti's site in TiO2 (P4_2/mnm)", "K on Ti's site in different crystals"], "results": {"r²SCAN": {"method": {"name": "r²SCAN supercell at one k-point, searched from several starting structures in PBEsol, with more supplied afterwards, corrected for its size, and set against HSE06's band edges, with the energies of the states that are stable or nearly so from a larger supercell of 192 atoms", "program": "VASP 6.6.1 for the supercells and the alignment of the band edges, and our DFT code for the host's permittivities, gap in HSE06 and competing phases, with our own scripts for the search, the relaxations and the size correction", "known_error": "As it's run here, against 16 measured levels of s and p elements on a site (12 in Si or Ge), this method was 0.09 eV off on average, or 7% of the gap (34% at worst), where guessing mid-gap is 31% off. That passed our mark. It gave no value for 2 more. The tests of the method as it's run here weren't blind: the calculation, and our rules for which values count, were refined after results on those cases had been seen, though nothing was fitted to them. Formation energies were checked only for 8 interstitial 3d metals in Si, and were 0.43 eV (16%) from measured ones on average, and mostly too low.", "formation_energies": "They are VASP's, all lowered by 0.15 eV, which is our DFT code's difference from it on single points at a charge of −3, each with its own elements. That is because VASP's PAW files here are lighter."}, "values": {"host_band_gap_in_HSE06_eV": 3.38, "stable_charges": [1, -1, -3], "transition_levels": [{"charges": "+1/-1", "above_valence_band_eV": 0.55, "below_conduction_band_eV": 2.83}, {"charges": "-1/-3", "above_valence_band_eV": 1.02, "below_conduction_band_eV": 2.35}], "formation_energy_with_fermi_level_at_valence_band_top_eV": {"+1": 6.4, "0": 7.39, "-1": 7.5, "-3": 9.55}, "formation_energy_with_fermi_level_in_mid_gap_eV": 4.48, "growth_for_these_energies": {"favours_the_defect": "most", "chemical_potentials_from_elements_at_0_K_eV": {"K": -3.1, "Ti": -7.76}, "in_equilibrium_with": ["O₂ gas at 1000 K and 1 bar", "solid K₂Ti₆O₁₃ from the Materials Project"]}, "further_charges_may_be_stable": true}, "bader_charges": {"method": "Bader's partition of r²SCAN's density in our DFT code, on VASP's structures and spins, in units of e. They are usually much smaller than formal charges.", "by_the_cell's_charge": {"+1": {"guest": 0.81, "atom_that_it_replaces": 2.38, "nearest_neighbours": [{"element": "O", "count": 6, "mean_charge": -0.87, "in_the_perfect_crystal": -1.19}]}, "−1": {"guest": 0.81, "atom_that_it_replaces": 2.38, "nearest_neighbours": [{"element": "O", "count": 6, "mean_charge": -1.02, "in_the_perfect_crystal": -1.19}]}, "−3": {"guest": 0.8, "atom_that_it_replaces": 2.38, "nearest_neighbours": [{"element": "O", "count": 6, "mean_charge": -1.11, "in_the_perfect_crystal": -1.19}]}}}, "second_code": {"method": "Our DFT code repeated the stable states in r²SCAN as single points on VASP's structures and spins, with its own PAW files and its own energies of the elements. It then searched each for a lower electronic state, with the spin free and the atoms held. The structures, the band edges, any change in a larger supercell and any hydrogen-like estimate are taken from the first calculation, so those aren't checked.", "levels_above_valence_band": {"(+1/−1)": {"VASP_eV": 0.55, "dft_eV": 0.57, "difference_as_percent_of_the_gap": 0.6}, "(−1/−3)": {"VASP_eV": 1.02, "dft_eV": 1.05, "difference_as_percent_of_the_gap": 0.8}}, "formation_energy_from_the_elements_in_mid_gap": {"VASP_eV": 9.29, "dft_eV": 9.14, "difference_as_percent": -1.6}, "search_by_charge": {"+1": "It found no state more than 0.05 eV lower.", "−1": "It found no state more than 0.05 eV lower.", "−3": "It found no state more than 0.05 eV lower."}}}, "HSE06": {"method": {"name": "HSE06 supercell at one k-point, with the atoms relaxed from where r²SCAN left them after a search in PBEsol, and from the structures that were supplied afterwards, and corrected for its size, with r²SCAN's changes of energy in a larger supercell of 192 atoms", "program": "Our DFT code, after the semilocal runs in VASP 6.6.1, with our own scripts for the search, the relaxations and the size correction", "known_error": "As it's run here, against 18 measured levels of s and p elements on a site (13 in Si or Ge), this method was 0.08 eV off on average, or 9% of the gap (36% at worst), and mostly too high, where guessing mid-gap is 32% off. That passed our mark. The tests of the method as it's run here weren't blind: the calculation, and our rules for which values count, were refined after results on those cases had been seen, though nothing was fitted to them."}, "values": {"host_band_gap_eV": 3.42, "stable_charges": [1, -1, -3], "transition_levels": [{"charges": "+1/-1", "above_valence_band_eV": 0.65, "below_conduction_band_eV": 2.77}, {"charges": "-1/-3", "above_valence_band_eV": 1.22, "below_conduction_band_eV": 2.2}], "further_charges_may_be_stable": true}}, "DD-RSH-CAM": {"method": {"name": "DD-RSH-CAM supercell at one k-point, with the atoms relaxed from where r²SCAN left them after a search in PBEsol, and from the structures that were supplied afterwards, and corrected for its size, with r²SCAN's changes of energy in a larger supercell of 192 atoms", "program": "Our DFT code, after the semilocal runs in VASP 6.6.1, with our own scripts for the search, the relaxations and the size correction", "known_error": "As it's run here, against 16 measured levels of s and p elements on a site (13 in Si or Ge), this method was 0.10 eV off on average, or 10% of the gap (42% at worst), and mostly too high, where guessing mid-gap is 31% off. That passed our mark. It gave no value for 2 more. The tests of the method as it's run here weren't blind: the calculation, and our rules for which values count, were refined after results on those cases had been seen, though nothing was fitted to them."}, "values": {"host_band_gap_eV": 4.12, "stable_charges": [1, -1, -3], "transition_levels": [{"charges": "+1/-1", "above_valence_band_eV": 1.02, "below_conduction_band_eV": 3.09}, {"charges": "-1/-3", "above_valence_band_eV": 1.53, "below_conduction_band_eV": 2.58}], "further_charges_may_be_stable": true}}}, "formation_energy_from_the_elements_in_mid_gap": {"about": "The guest comes from its element at 0 K, and any atom that it replaces returns to its own, so no compound limits their chemical potentials. The Fermi level is in the middle of HSE06's gap, and each method has its own lowest charge there. The elements have r²SCAN's structures and magnetic orders in each method, but for weak moments and moves worth under 0.05 eV, and any change that r²SCAN found in a larger supercell is added in each, unless the notes on HSE06 say otherwise. Unless it's noted otherwise, the r²SCAN and rev-vdW-DF2 values are VASP's, shifted by our DFT code's difference from it on single points in r²SCAN. The HSE06 value comes from the same code and supercells as its levels, with no dispersion forces. The rev-vdW-DF2 value comes from single points in VASP on r²SCAN's structures and spins, at each charge within 0.5 eV of the lowest in r²SCAN. HSE06's and rev-vdW-DF2's formation energies haven't been checked against measurements. HSE06's value rests on elemental Ti, and a hybrid is poorly suited to a metal with partly filled d bands.", "r²SCAN": {"program": "VASP, shifted towards our DFT code", "charge": -3, "energy_eV": 9.14}, "HSE06": {"program": "our DFT code", "charge": -3, "energy_eV": 9.42, "by_charge_with_fermi_level_at_valence_band_top_eV": {"+1": 10.82, "−1": 12.11, "−3": 14.55}}, "rev-vdW-DF2": {"program": "VASP, shifted towards our DFT code", "charge": -3, "energy_eV": 8.37}, "agreement": {"on_the_sign": "they agree", "spread_eV": 1.05, "spread_as_percent_of_the_mean_size": 12}}, "explaining_quantities": {"about": "These are for the first supercell, and the charges that came out stable, except those whose energy is only an estimate. Each functional relaxes from the last one's structure, and stops once it's predicted to gain under 8 meV more (16 in r²SCAN, after its first step), so distances may be a few hundredths of an Å off its own minimum, or still the last one's. One k-point can split bonds that should be equal, by as much as 6% for a soft centre in a narrow gap, and so a splitting of that size doesn't show a real distortion. A guest's move off its site may be false too. Orbitals are Kohn–Sham ones at the supercell's one k-point, which misses the band edges, and count from that functional's own valence-band top with no correction for the cell's charge, so they aren't transition levels. The nearest atoms needn't all be bonded.", "host_band_edges_on_r²SCAN's_structure_with_the_mean_potentials_aligned": {"r²SCAN": {"valence_band_top_eV": 0.0, "conduction_band_bottom_eV": 2.19}, "HSE06": {"valence_band_top_eV": -0.63, "conduction_band_bottom_eV": 2.75}}, "r²SCAN": {"moments_and_shares": "within VASP's atomic spheres", "nearest_atoms_of_the_replaced_atom_Å": {"O": [1.95, 1.95, 1.95, 1.95, 1.98, 1.98]}, "by_charge": {"+1": {"nearest_atoms_Å": {"O": [2.3, 2.36, 2.57, 2.58, 2.67, 2.81]}, "guest_off_its_site_Å": 1.23, "largest_move_of_a_host_atom_Å": 1.59, "the_cell's_moment_μB": 0, "highest_filled_orbital": {"eV": -0.21, "percent_on_the_guest": 0}, "lowest_empty_orbital": {"percent_on_the_guest": 1}}, "-1": {"nearest_atoms_Å": {"O": [2.29, 2.3, 2.33, 2.36, 2.43, 2.66, 2.86]}, "guest_off_its_site_Å": 0.65, "largest_move_of_a_host_atom_Å": 1.1, "the_cell's_moment_μB": 0, "highest_filled_orbital": {"eV": -0.19, "percent_on_the_guest": 0}, "lowest_empty_orbital": {"eV": 2.46, "percent_on_the_guest": 0}}, "-3": {"nearest_atoms_Å": {"O": [2.25, 2.25, 2.3, 2.3, 2.38, 2.38]}, "guest_off_its_site_Å": 0.19, "largest_move_of_a_host_atom_Å": 0.47, "the_cell's_moment_μB": 0, "highest_filled_orbital": {"eV": -0.17, "percent_on_the_guest": 0}, "lowest_empty_orbital": {"eV": 2.4, "percent_on_the_guest": 0}}}}, "HSE06": {"moments_and_shares": "Hirshfeld's and Voronoi's, in our DFT code", "nearest_atoms_of_the_replaced_atom_Å": {"O": [1.94, 1.94, 1.94, 1.94, 1.99, 1.99]}, "by_charge": {"+1": {"nearest_atoms_Å": {"O": [2.37, 2.59, 2.59, 2.68, 2.84]}, "guest_off_its_site_Å": 1.2, "largest_move_of_a_host_atom_Å": 1.59, "the_cell's_moment_μB": 0, "highest_filled_orbital": {"eV": -0.26, "percent_on_the_guest": 0}, "lowest_empty_orbital": {"eV": 3.67, "percent_on_the_guest": 0}}, "-1": {"nearest_atoms_Å": {"O": [2.33, 2.39, 2.43, 2.67]}, "guest_off_its_site_Å": 0.63, "largest_move_of_a_host_atom_Å": 1.11, "the_cell's_moment_μB": 0, "highest_filled_orbital": {"eV": -0.23, "percent_on_the_guest": 0}, "lowest_empty_orbital": {"eV": 3.65, "percent_on_the_guest": 0}}, "-3": {"nearest_atoms_Å": {"O": [2.26, 2.27, 2.38, 2.38]}, "guest_off_its_site_Å": 0.14, "largest_move_of_a_host_atom_Å": 0.47, "the_cell's_moment_μB": 0, "highest_filled_orbital": {"eV": -0.21, "percent_on_the_guest": 0}, "lowest_empty_orbital": {"eV": 3.58, "percent_on_the_guest": 0}}}}, "DD-RSH-CAM": {"moments_and_shares": "Hirshfeld's and Voronoi's, in our DFT code", "nearest_atoms_of_the_replaced_atom_Å": {"O": [1.94, 1.94, 1.94, 1.94, 1.99, 1.99]}, "by_charge": {"+1": {"nearest_atoms_Å": {"O": [2.3, 2.33, 2.39, 2.42, 2.9]}, "guest_off_its_site_Å": 0.64, "largest_move_of_a_host_atom_Å": 1.13, "the_cell's_moment_μB": 0, "highest_filled_orbital": {"eV": -0.23, "percent_on_the_guest": 0}, "lowest_empty_orbital": {"eV": 4.38, "percent_on_the_guest": 0}}, "-1": {"nearest_atoms_Å": {"O": [2.32, 2.33, 2.4, 2.44, 2.67]}, "guest_off_its_site_Å": 0.59, "largest_move_of_a_host_atom_Å": 1.1, "the_cell's_moment_μB": 0, "highest_filled_orbital": {"eV": -0.23, "percent_on_the_guest": 0}, "lowest_empty_orbital": {"eV": 4.34, "percent_on_the_guest": 0}}, "-3": {"nearest_atoms_Å": {"O": [2.28, 2.28, 2.32, 2.33, 2.37, 2.37]}, "guest_off_its_site_Å": 0.1, "largest_move_of_a_host_atom_Å": 0.46, "the_cell's_moment_μB": 0, "highest_filled_orbital": {"eV": -0.22, "percent_on_the_guest": 0}, "lowest_empty_orbital": {"eV": 4.26, "percent_on_the_guest": 0}}}}}, "structure": {"host": {"relaxed_in": "r²SCAN", "relaxed_by": "our DFT code", "cell": {"a": 4.596, "c": 2.953}, "sites": [["Ti", "2a", 0, 0, 0], ["O", "4f", 0.3046, 0.3046, 0]], "starting_structure": "a measured one from the Crystallography Open Database"}, "defect_in_r²SCAN": {"supercell_vectors_Å": [[9.193, 0.0, -2.953], [0.0, 4.596, -8.859], [4.596, 9.193, 0.0]], "the_16_nearest_atoms_from_the_guest_by_charge_Å": {"+1": [["O", -1.51, -0.28, 1.7], ["O", 1.89, -0.73, -1.1], ["O", -1.41, -0.25, -1.88], ["O", 0.67, -2.03, 1.43], ["O", -1.73, 1.91, -0.13], ["O", 1.1, -1.72, -1.72], ["O", 0.6, 2.42, 1.3], ["O", 0.55, 2.45, -1.59], ["Ti", 2.2, 1.27, 1.55], ["O", 1.1, 0.28, 2.79], ["Ti", -0.37, -1.25, 2.75], ["Ti", 2.07, 1.38, -1.83], ["O", -1.73, -2.64, -0.13], ["Ti", -2.69, 1.07, 1.32], ["Ti", -2.66, 1.13, -1.63], ["Ti", -0.43, -1.1, -3.11]], "-1": [["O", 1.06, 2.01, 0.3], ["O", 0.61, -0.61, 2.13], ["O", -2.06, -1.04, 0.27], ["O", 0.44, -1.35, -1.89], ["O", -1.38, 1.35, -1.47], ["O", -1.37, 1.32, 1.86], ["O", 2.7, -0.89, 0.29], ["O", 1.02, -2.73, 0.3], ["Ti", -0.55, 0.42, -2.86], ["Ti", 2.15, -1.95, -1.12], ["Ti", -0.44, 0.43, 3.16], ["Ti", 1.9, -1.88, 1.86], ["O", 1.0, 1.7, -2.62], ["O", -1.91, -0.98, -2.71], ["Ti", 1.88, 2.72, -1.13], ["Ti", -2.77, -1.87, -1.2]], "-3": [["O", -1.79, -1.36, 0.0], ["O", 1.45, 1.73, 0.0], ["O", 0.91, -0.89, 1.91], ["O", 0.92, -0.89, -1.91], ["O", -1.11, 1.13, -1.78], ["O", -1.11, 1.12, 1.78], ["Ti", -0.12, 0.15, -2.99], ["Ti", -0.13, 0.14, 3.0], ["O", 1.25, -2.96, 0.0], ["O", 3.0, -1.2, 0.01], ["Ti", 2.18, -2.13, -1.48], ["Ti", 2.18, -2.14, 1.5], ["O", -1.55, -1.27, -2.96], ["O", -1.57, -1.26, 2.95], ["O", 1.31, 1.56, -2.95], ["Ti", -2.43, -2.19, -1.48]]}}}, "notes": {"on all the methods": ["Charges from +1 to −3 were calculated, in a supercell of 78 atoms whose images lie 9.7 Å apart. There, at one mean-value k-point, away from Γ, VASP relaxed 81 defect structures with PBEsol, and then, with r²SCAN, the best at each charge that the defect held. A relaxation stops, often at its first step in the second functional, once it is predicted to gain under 4 meV more in the first or 8 meV in the second (16 after its first step), and that gain is counted. One that runs out of steps may have up to 50 meV left. The size correction (after Kumagai and Oba) uses a static permittivity of over 200. Of the structures in PBEsol, 28 began from random distortions, at charges of +1, 0 and −3, and 22 of these came to no usable end. Where PBEsol left other forms near the best there, the lowest few were relaxed in r²SCAN too. Next, five in PBEsol began from the best structure of a nearby charge. Last, at +1, 16 in PBEsol began with two of the host's O atoms joined. That stage, with its finds carried to nearby charges, lowered the first supercell's own state by 0.07 eV at +1 and 1.50 eV at −1. Since the first supercell's size can decide between close structures, two more of them, at charges of +1 and −3, were relaxed in r²SCAN in a larger one too. For the charge +1 such a structure lies 0.27 eV (8% of HSE06's gap) below the earlier choice there, and 0.07 eV above it in the first supercell. It takes that one's place in both cells. Unless it was supplied later, a structure that was replaced didn't go on to the hybrids, in which it could be the lower. After all that, one more structure was supplied, since other runs of ours suggested a lower state or a further stable charge. At +1 there was one from an earlier pass of this study, which the present one had replaced or dropped. That one was relaxed in r²SCAN in the first supercell and, if it was sound there, in the larger one, which decides. At +1 it gave no clearly lower state that is counted in r²SCAN.", "The search didn't go past a charge of +1, at which two O are bonded to each other. Such a state can often take a further hole, so a higher charge may be stable.", "This K has no valence electron left to give once the defect's charge is −3, so at −1 and +1 the further holes are on the host's atoms.", "Only the nearest neighbours are listed, so longer bonds may be left out.", "Every value leaves out spin–orbit coupling, which in r²SCAN hardly changes the host's gap.", "The host was relaxed with its symmetry kept. On a coarser k-mesh that both codes took, VASP's gap with the supercell's PAW files differs from our DFT code's in HSE06 by −0.077 eV (−2.3%), and in DD-RSH-CAM by −0.083 eV (−2.1%). The conduction-band bottom is set by our DFT code's gap, so depths below it from VASP's cells would change by as much against VASP's own.", "DD-RSH-CAM's share of exact exchange comes from the electronic permittivity in r²SCAN, and wasn't made self-consistent. Fitted to the screening in the random-phase approximation on r²SCAN's bands, its inverse range is 1.44 Å⁻¹.", "The search can still miss a lower structure. In 91 settled defects of a random sample, twelve further random starting structures at each charge that they held lowered the least energy at some Fermi level by over 0.1 eV in 11, in r²SCAN's first supercell. The median of those falls was 0.4 eV (17% of the gap), and the largest 1.9 eV. Counting unstable charges too, 27 of 424 states fell by over 0.1 eV. This record's values include no such further random structures.", "At a charge of +1, the search's last stage replaced its earlier state, for a gain of under 0.5 eV. That earlier state could still be the lower in a larger supercell or a hybrid.", "To scale any error here, 0.1 eV is 3% of this crystal's gap in HSE06. The tests and other runs of ours that the methods' notes cite mostly used earlier builds of the programs."], "on r²SCAN": ["Aligned by the mean electrostatic potential, HSE06's valence-band top lies 0.63 eV below r²SCAN's, and its conduction-band bottom 0.56 eV above r²SCAN's, whose gap is 2.19 eV with the supercell's settings. Unless it is said below, a deep level stays put while those edges move, so its depth changes by that edge's shift.", "With r²SCAN, VASP also relaxed the states that are stable or nearly so in a larger supercell, of 192 atoms whose images lie 13.0 Å apart, and corrected them likewise. That changed their energies by −0.02 eV at +1, −0.05 eV at 0, +0.06 eV at −1 and +0.23 eV at −3. The results include those changes, while the structures and the relaxation that follows a capture are the first cell's. Any other charge takes the change of the nearest one that was repeated, or of that one's earlier structure where the larger cell chose another. Counting from the valence-band top, and with the structures that the larger cell chose, the first cell alone gave (+1/−1) unsettled at 0.51 eV; (−1/−3) at 0.94 eV. A still larger cell might move the formation energy by up to as much again, either way.", "The level (+1/−1) takes more than one electron at once (negative U), and there the charge 0 lies 0.44 eV higher. The level (−1/−3) takes more than one electron at once (negative U), and there the charge −2 lies 0.79 eV higher with its hole self-trapped (and its self-interaction taken out).", "At a charge of −3, it has 6 O at 2.25 to 2.38 Å, where Ti had 6 O at 1.95 to 1.98 Å. At a charge of −1, it has 6 O at 2.29 to 2.66 Å, where Ti had 6 O at 1.95 to 1.98 Å, and lies 0.7 Å off the site, and one O atom has moved 1.1 Å away from the defect's site, and two O have formed a bond of 1.46 Å. At a charge of +1, it has 6 O at 2.30 to 2.67 Å, where Ti had 6 O at 1.95 to 1.98 Å (of which 1 O is now 3.16 Å away), and lies 1.2 Å off the site, and one O atom has moved 1.6 Å off its site, and two O have formed a bond of 1.41 Å.", "At a charge of +1 the defect can capture an electron from the conduction-band bottom, which frees 2.38 eV. Its luminescence isn't settled, since with the atoms held the charge of 0 didn't stay on the defect, so these numbers are only for information. The atoms then move, by 3.5 amu^½ Å in mass-weighted distance, and give 2.16 eV to phonons, so the emission peaks at 0.23 eV. Of that relaxation, 0.18 eV is the correction for the cell's size, mostly for the ions' polarisation beyond it. The motion and its forces are only those within the cell. By the forces that set off that motion, the phonons' mean energy is 23 meV, and so the Huang–Rhys factor is 93. That makes the band 0.53 eV wide at half its height in the cold, and 0.81 eV at 300 K. The two states' parabolas cross 0.01 eV up, which is the classical barrier to capture without light. Any error in HSE06's gap passes into these energies. This capture is at the level (+1/0), 0.99 eV above the valence-band top and 2.38 eV below the conduction-band bottom. That isn't among the levels above, since the state at a charge of 0 misses being stable by 0.44 eV where it comes nearest. In that state, with one unpaired electron and 73% of the atoms' spin on two O, it has 7 O at 2.27 to 2.74 Å, where Ti had 6 O at 1.95 to 1.98 Å (of which 1 O is now 3.20 Å away), and lies 1.3 Å off the site, and one O atom has moved 1.6 Å off its site, and two O have formed a bond of 1.34 Å.", "With the Fermi level at the valence-band top, the formation energy is 9.32 eV at a charge of −2. By these runs that charge is never stable.", "O₂ is taken as no richer than at 1000 K and 1 bar, and all else is at 0 K. With the Fermi level less than 0.19 eV below the conduction-band bottom its energy is below zero, so it would form until it had pushed the Fermi level back.", "The supercell's shape and volume were held, and the strain around this K reaches its images, so the formation energies may be too high or too low.", "In such a compound of Ti, HSE06's gap may be too wide as well as too narrow, and the levels' depths err with it. The edges' error also passes into the formation energies of charged states, and of those with a shallow or localised carrier.", "The chemical potentials rest on energies at 0 K in r²SCAN, by our DFT code, of the elements, the host and any competing phases, each relaxed within its symmetry and searched for lower magnetic states in small cells. Those phases were picked from lists of known and predicted crystals by earlier calculations and learned potentials' estimates, so one may have been missed. Unmeasured cells that seem to be only the host with a little of the guest weren't counted.", "By these energies, which may misrank them, this crystal lies at least 14 meV per atom above another form of its formula. Competing phases that are at least four fifths that formula were raised by as much for that part of their atoms, or that difference would count many times over.", "Between the charges +1 and −1 this K's Bader charge changes by only 0.01 e, so the carriers that make that difference probably lie mostly on the host's atoms.", "Between the charges −1 and −3 this K's Bader charge changes by only 0.01 e, so the carriers that make that difference probably lie mostly on the host's atoms."], "on HSE06": ["Our DFT code then relaxed the perfect cell and six of the defect's structures in HSE06, on the same lattice. The perfect cell's atoms moved by up to 0.02 Å, which gained 0.06 eV, and the defect's structures were given the same moves beforehand. The valence-band top and the gap of 3.42 eV are HSE06's by our DFT code for the crystal's own cell, whose atoms were relaxed likewise, but on a k-mesh and with its symmetry kept. That widened the gap by 0.04 eV.", "At each structure's end our DFT code searched for a lower electronic state, with the net spin free. The atoms were held in that search, so it can miss a state that is lower only once they have moved. For the states that count it found none more than 0.03 eV lower.", "Last, this hybrid relaxed the defect straight from each supplied structure. At +1 that gave no clearly lower state that is counted.", "With r²SCAN, VASP also relaxed the states that are stable or nearly so in a larger supercell, of 192 atoms whose images lie 13.0 Å apart, and corrected them likewise. That changed their energies by −0.02 eV at +1, −0.05 eV at 0, +0.06 eV at −1 and +0.23 eV at −3. HSE06 wasn't run in that cell, and its energies at those charges are given the same changes. Any other charge takes the change of the nearest one that was repeated, or of that one's earlier structure where the larger cell chose another.", "As the Fermi level rises through the gap, the defect's charge goes from +1 to −1, then −3. (+1/−1) lies 0.65 eV above the valence-band top and 2.77 eV below the conduction-band bottom. It takes more than one electron at once (negative U), and there the charge 0 lies 0.55 eV higher. (−1/−3) lies 1.22 eV above the valence-band top and 2.20 eV below the conduction-band bottom. It takes more than one electron at once (negative U), and there the charge −2 lies 0.70 eV higher.", "Counting from the valence-band top, the study from r²SCAN's energies, in HSE06's gap of 3.38 eV on r²SCAN's structure, has (+1/−1) at 0.55 eV; (−1/−3) at 1.02 eV.", "At a charge of −3, it has 6 O at 2.26 to 2.38 Å, where Ti had 6 O at 1.94 to 1.99 Å.", "The defect's own relaxation in HSE06 gained 0.23 eV at +1, 0.26 eV at 0, 0.14 eV at −1, 0.10 eV at −2 and 0.07 eV at −3.", "In such a compound of Ti, HSE06's gap may be too wide as well as too narrow, and the levels' depths err with it."], "on DD-RSH-CAM": ["Our DFT code then relaxed the perfect cell and six of the defect's structures in DD-RSH-CAM, on the same lattice. The perfect cell's atoms moved by up to 0.02 Å, which gained 0.12 eV, and the defect's structures were given the same moves beforehand. The valence-band top and the gap of 4.12 eV are DD-RSH-CAM's by our DFT code for the crystal's own cell, whose atoms were relaxed likewise, but on a k-mesh and with its symmetry kept. That widened the gap by 0.07 eV. DD-RSH-CAM's share of exact exchange falls from 100% at short range to 14% at long range, which is the inverse of the crystal's electronic permittivity, and is half way between at 0.3 Å. Where a band edge is made of d levels whose shell isn't full, DD-RSH-CAM's gap can be far too wide: by 1 to 3 eV in the monoxides from MnO to NiO (Liu et al., 2020, J. Phys.: Condens. Matter 32, 015502). In our tests it is 0.7 eV too wide in TiO₂, whose shell is empty, and in LiCoO₂, whose cobalt has no moment, it is 6.5 eV where HSE06 gives 4.2.", "At each structure's end our DFT code searched for a lower electronic state, with the net spin free. The atoms were held in that search, so it can miss a state that is lower only once they have moved. For the states that count it found none more than 0.03 eV lower.", "Last, this hybrid relaxed the defect straight from each supplied structure. At +1 that gave the state that counts, whose gain on relaxing is from there.", "With r²SCAN, VASP also relaxed the states that are stable or nearly so in a larger supercell, of 192 atoms whose images lie 13.0 Å apart, and corrected them likewise. That changed their energies by −0.02 eV at +1, −0.05 eV at 0, +0.06 eV at −1 and +0.23 eV at −3. DD-RSH-CAM wasn't run in that cell, and its energies at those charges are given the same changes. Any other charge takes the change of the nearest one that was repeated, or of that one's earlier structure where the larger cell chose another. But the hybrid's state takes +0.32 eV at +1 instead, which is r²SCAN's change for another of its structures or spins.", "As the Fermi level rises through the gap, the defect's charge goes from +1 to −1, then −3. (+1/−1) lies 1.02 eV above the valence-band top and 3.09 eV below the conduction-band bottom. It takes more than one electron at once (negative U), and there the charge 0 lies 0.59 eV higher. (−1/−3) lies 1.53 eV above the valence-band top and 2.58 eV below the conduction-band bottom. It takes more than one electron at once (negative U), and there the charge −2 lies 0.50 eV higher.", "Counting from the valence-band top, the study from r²SCAN's energies, in HSE06's gap of 3.4 eV, has (+1/−1) at 0.55 eV; (−1/−3) at 1.02 eV. That puts (+1/−1) 2.83 eV and (−1/−3) 2.35 eV below HSE06's conduction-band bottom.", "At a charge of −3, it has 6 O at 2.28 to 2.37 Å, where Ti had 6 O at 1.94 to 2.00 Å. At a charge of +1, it has 5 O at 2.30 to 2.42 Å, where Ti had 6 O at 1.94 to 2.00 Å (of which 1 O is now 3.37 Å away), and lies 0.6 Å off the site, and 2 O atoms have moved 1.0 to 1.1 Å away from the defect's site, and two O have formed a bond of 1.42 Å.", "The defect's own relaxation in DD-RSH-CAM gained 0.01 eV at +1, 0.41 eV at 0, 0.20 eV at −1, 0.19 eV at −2 and 0.11 eV at −3.", "The following capture's numbers are only for information, and aren't settled, since one of its two states isn't counted as stable. At a charge of −1 the defect can capture an electron from the conduction-band bottom, which frees 2.09 eV. Its luminescence isn't settled, since with the atoms held the charge of −2 didn't stay on the defect, so these numbers are only for information. The atoms then move, by 4.5 amu^½ Å in mass-weighted distance, and give 2.22 eV to phonons, which is more than that, so it gives off no light. Of that relaxation, 0.14 eV is the correction for the cell's size, mostly for the ions' polarisation beyond it. The motion and its forces are only those within the cell. By the forces that set off that motion, the phonons' mean energy is 9 meV, and so the Huang–Rhys factor is 239. The two states' parabolas cross 0.00 eV up, which is the classical barrier to capture without light. Any error in DD-RSH-CAM's gap passes into these energies. This capture is at the level (−1/−2), 2.03 eV above the valence-band top and 2.09 eV below the conduction-band bottom. That isn't among the levels above, since the state at a charge of −2 misses being stable by 0.50 eV where it comes nearest. In that state, with one unpaired electron and 71% of the atoms' spin on one O, it has 6 O at 2.28 to 2.44 Å, where Ti had 6 O at 1.94 to 2.00 Å."]}, "run_times": ["HSE06 single point, with a search for lower states, in our DFT code (78 atoms): 280 s on 8 vCPUs (AMD EPYC).", "HSE06 relaxation, with a search for lower states, in our DFT code, 7 runs (78 atoms): 139 to 2,088 s each on 8 vCPUs (AMD EPYC, Intel Xeon).", "HSE06 band edges of the host in our DFT code (6 atoms): 11 s on 16 vCPUs (AMD EPYC).", "HSE06 relaxation of the host's own cell in our DFT code (6 atoms): 34 s on 8 vCPUs (Intel Xeon).", "HSE06 band edges of the host in our DFT code (6 atoms): 11 s on 8 vCPUs (AMD EPYC).", "DD-RSH-CAM single point, with a search for lower states, in our DFT code, 2 runs (78 atoms): 417 to 2,477 s each on 8 vCPUs (AMD EPYC, Intel Xeon).", "DD-RSH-CAM relaxation, with a search for lower states, in our DFT code, 7 runs (78 atoms): 310 to 3,594 s each on 8 vCPUs (AMD EPYC, Intel Xeon).", "DD-RSH-CAM band edges of the host in our DFT code (6 atoms): 13 s on 16 vCPUs (AMD EPYC).", "DD-RSH-CAM relaxation of the host's own cell in our DFT code (6 atoms): 21 s on 8 vCPUs (AMD EPYC).", "DD-RSH-CAM band edges of the host in our DFT code (6 atoms): 43 s on 8 vCPUs (Intel Xeon).", "HSE06 single point of a reference in our DFT code, 2 runs (1 to 2 atoms): 16 to 37 s each on 8 vCPUs (AMD EPYC).", "r²SCAN single point, with a search for lower states, in our DFT code, 4 runs (78 atoms): 38 to 196 s each on 8 vCPUs (AMD EPYC, Intel Xeon).", "r²SCAN single point of a reference in our DFT code, 2 runs (1 to 2 atoms): 4 to 6 s each on 8 vCPUs (AMD EPYC)."]}